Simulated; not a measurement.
{"formula": "RuSbP", "space_group": "P2_1/c", "property": "Mössbauer parameters", "of": {"nucleus": "121Sb"}, "method": {"name": "r²SCAN", "program": "dft", "known_error": "In our tests its isomer shifts missed 16 measured ones by 0.5 mm/s on average, and its quadrupole couplings missed 83 measured ones of various elements, three of them Sb's, by 10% in the median."}, "notes": ["The parameters are for atoms at rest. Velocities are for the γ ray of 37.13 keV. The coupling is eQVzz, for the ground level's tabulated quadrupole moment Q of −543 mb (Stone, IAEA, INDC(NDS)-0833, 2021).", "The isomer shift is against InSb, from the density at the nucleus by a straight line that is fitted to the measured shifts of 16 sites. In our tests that line put InSb itself at +0.47 mm/s, and not at zero. How well it ranks similar crystals hasn't been tested.", "Spin–orbit coupling is left out, which can move the gradients at and beside Sb. In our tests it moved some heavy elements' by next to nothing, and Bi's in Bi₂Se₃ by over half.", "Where the asymmetry is near 1, the signs and Vzz's axis say little."], "structure": {"cell": {"a": 6.164, "b": 6.219, "c": 6.204, "beta": 109.62}, "sites": [["Ru", "4e", 0.1991, 0.0179, 0.1938], ["Sb", "4e", 0.3528, 0.6186, 0.1393], ["P", "4e", 0.1446, 0.1489, 0.8339]], "relaxed_in": "r²SCAN", "starting_structure": "a calculated one from the Alexandria database"}, "values": {"sites": {"Sb": {"isomer_shift_mm_per_s": -1.0, "quadrupole_coupling_mm_per_s": -9.58, "Vzz_1e21_V_per_m2": 21.9, "asymmetry": 0.81, "Vzz_axis": "towards a neighbouring P"}}}, "ground_state": {"method": "r²SCAN", "program": "dft", "energy_above_hull_meV_per_atom": 102, "magnetic_order": "none"}, "notes_on_the_results": {"notes": ["By Löwdin's projections, Sb's valence shell holds 1.67 s and 3.09 p electrons, of which the p orbital along the axis of Vzz holds 0.88 electrons, and the two across it 1.11 each on average. These counts move charge from anions to cations, so they compare only between sites with like neighbours, and to about 0.03 electron. In our tests such counts followed large changes of a gradient, but not always those of about 10%. In a few test crystals an s electron was worth about −19 mm/s of shift, and a p electron +1."]}, "run_times": {"this_property": ["r²SCAN single point with electric field gradients, 2 runs (12 atoms): 12 s (810 k-points) and 15 s (392 k-points) on 16 vCPUs.", "r²SCAN single point (12 atoms, 392 k-points): 25 s on 16 vCPUs (Intel Xeon).", "Together these used 14 vCPU-minutes."]}}